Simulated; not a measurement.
{"formula": "CaZn3(CO3)4", "space_group": "R32", "property": "effective masses", "method": {"name": "r²SCAN without spin–orbit coupling or phonons, as the bare bands' conductivity masses, averaged over each edge's carriers at 300 K", "program": "The DFT code and BoltzTraP2 26.3.1", "known_error": "We have no test on bands as narrow as its holes', whose masses depend strongly on the functional, and whose real carriers often hop as small polarons, while in our tests the electrons' masses of 12 semiconductors were 8% off HSE06's."}, "notes": ["A carrier's mass is the harmonic mean over directions.", "The distance to the next band is the least at one k-point, among the states within 0.1 eV of the edge.", "Coordinates of k are in the reciprocal axes of the conventional cell.", "The remaining notes are on the crystal's structure and ground state.", "The gap in r²SCAN is typically 20 to 30% too narrow, by our tests."], "structure": {"cell": {"a": 9.53, "c": 7.807}, "sites": [["Ca", "3a", 0, 0, 0], ["Zn", "9d", 0.5379, 0, 0], ["C", "3b", 0, 0, 0.5], ["C", "9e", 0.4581, 0, 0.5], ["O", "9e", 0.5932, 0, 0.5], ["O", "9e", 0.8651, 0, 0.5], ["O", "18f", 0.0076, 0.2054, 0.1807]], "relaxed_in": "r²SCAN", "starting_structure": "a calculated one from the Alexandria database"}, "values": {"electron_mass_mₑ": 1.0, "electron_masses_by_direction_mₑ": {"in the ab plane": 0.85, "along c": 1.8}, "electron_density_of_states_mass_mₑ": 1.7, "effective_density_of_conduction_states_at_300_K_per_cm3": 5.5e+19, "conduction_bottom_at": "near k = (0, 0, 0.72)", "distance_to_the_next_conduction_band_eV": 0.64, "hole_mass_mₑ": 3.4, "hole_masses_by_direction_mₑ": {"in the ab plane": 2.7, "along c": 6.8}, "hole_density_of_states_mass_mₑ": 3.4, "effective_density_of_valence_states_at_300_K_per_cm3": 1.6e+20, "valence_top_at": "zone-boundary point k = (0, 1, 0.5)", "distance_to_the_next_valence_band_eV": 0.23}, "ground_state": {"method": "r²SCAN", "program": "dft", "energy_above_hull_meV_per_atom": 16, "magnetic_order": "none"}, "run_times": {"this_property": ["r²SCAN single point with band energies, 2 runs (20 atoms, 54 k-points): 8 s (bands at 1 k-point) and 25 s (bands at 44 k-points) on 4 vCPUs (AMD EPYC).", "r²SCAN single point with band energies, 4 runs (20 atoms, 54 k-points): from 16 s (bands at 124 k-points) to 26 s (bands at 252 k-points) on 16 vCPUs (AMD EPYC), summing to 87 s.", "BoltzTraP2, band interpolation and Boltzmann transport (20 atoms, 4 bands, 380 irreducible k-points): 5 s on 4 vCPUs (Intel Xeon).", "Together these used 26 vCPU-minutes."]}}